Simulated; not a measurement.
{"formula": "K2SO3", "space_group": "P-3m1", "property": "dielectric response", "method": {"name": "r²SCAN perturbation theory, at 0 K", "program": "dft", "known_error": "In our tests against measurements, in r²SCAN, electronic permittivities of main-group and closed-shell compounds were typically 4% too high (65 crystals), and static ones under 20 were 4% off (85, mostly measured at room temperature)."}, "notes": ["The indices and the reflectance, at normal incidence, hold well below the gap and above the vibrations, and the polarisability is by Clausius and Mossotti's relation. A single permittivity is a mean over directions, and the single index and the reflectance follow from the mean electronic permittivity. The principal indices are listed lowest first, and the birefringence is their spread.", "Tensors have x along a and y in the plane of a and b, and a Born tensor is that of the atom at its site's listed position, with a row for each direction of the field. An element's sites are numbered in the structure's order.", "The listed frequencies are harmonic, at Γ and transverse, with each degenerate set given once. Stability away from Γ wasn't calculated.", "The remaining notes are on the crystal's structure and ground state.", "The gap in r²SCAN is typically 20 to 30% too narrow, by our tests."], "caution": "Some of these results are doubtful; see the notes after them.", "values": {"static_permittivity": 6.85, "electronic_permittivity": 2.4, "ionic_permittivity": 4.45, "refractive_index": 1.55, "principal_refractive_indices": [1.526, 1.561, 1.561], "birefringence": 0.034, "reflectance_below_the_gap": 0.046, "electronic_polarisability_Å3_per_formula_unit": 8.08, "static_permittivity_tensor": [[7.52, 0, 0], [0, 7.52, 0], [0, 0, 5.51]], "electronic_permittivity_tensor": [[2.44, 0, 0], [0, 2.44, 0], [0, 0, 2.33]], "born_charges_e": [{"site": "K1", "mean": 1.29, "tensor": [[1.31, 0, 0], [0, 1.31, 0], [0, 0, 1.26]]}, {"site": "K2", "mean": 1.2, "tensor": [[1.24, 0, 0], [0, 1.24, 0], [0, 0, 1.13]]}, {"site": "K3", "mean": 1.15, "tensor": [[1.15, 0, 0], [0, 1.15, 0], [0, 0, 1.14]]}, {"site": "S", "mean": 2.05, "tensor": [[2.52, 0, 0], [0, 2.52, 0], [0, 0, 1.12]]}, {"site": "O", "mean": -1.48, "tensor": [[-1.98, 0.57, 0.7], [0.57, -1.31, -0.4], [0.26, -0.15, -1.15]]}], "infrared_active_frequencies_cm-1": [71, 103, 110, 158, 170, 193, 205, 471, 619, 950, 964], "permittivity_that_each_adds": [0.59, 0.47, 1.6, 0.55, 0.39, 0.37, 0.14, 0.03, 0.03, 0.25, 0.03], "other_optical_frequencies_cm-1": [24, 51, 95, 99, 108, 132, 162, 473, 627, 946, 975], "highest_polar_longitudinal_frequency_cm-1": 1024}, "structure": {"cell": {"a": 5.945, "c": 6.953}, "sites": [["K", "1a", 0, 0, 0], ["K", "1b", 0, 0, 0.5], ["K", "2d", "1/3", "2/3", 0.1724], ["S", "2d", "1/3", "2/3", 0.6795], ["O", "6i", 0.1973, 0.8027, 0.7682]], "relaxed_in": "r²SCAN", "starting_structure": "a calculated one from the Materials Project"}, "ground_state": {"method": "r²SCAN", "program": "dft", "energy_above_hull_meV_per_atom": 86, "magnetic_order": "none"}, "notes_on_the_results": {"notes": ["Of the 4.45 that the ions add to the mean permittivity, 1.60 comes from the vibration at 110 cm⁻¹ (kinetic energy 69% K, 17% O and 14% S), 0.59 from that at 71 cm⁻¹ (57% K and 42% O) and 0.55 from that at 158 cm⁻¹ (52% K and 48% O). The polar vibrations' mean frequency, weighted by what each adds and taken over inverse squares, is 114 cm⁻¹.", "The lowest optical vibration's kinetic energy is 100% O, and the highest one's 75% O and 25% S.", "The lowest vibration at Γ, at 24 cm⁻¹, is too near zero to tell whether the crystal would distort.", "The structure's symmetry forbids piezoelectricity."]}, "run_times": {"this_property": ["r²SCAN DFPT Γ-point phonons, permittivity and Born charges with their ground state (12 atoms, 4×4×4 k-mesh, further k-points of its own for the field's response): 32 s on 4 vCPUs (AMD EPYC 9R45)."]}}